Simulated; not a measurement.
{"guest": "B", "face": "tetragonal MoSi₂(110)", "about": "B in place of Mo, from the face inwards. That bears on whether it gathers at the face of a growing film of MoSi2, or is buried in it. The face was cut from the crystal with a = 3.22, c = 7.87 Å, with Mo and Si outermost.", "method": "Plane-wave PAW DFT in VASP 6.6.1, with its usual datasets at 450 eV. rev-vdW-DF2 made the structures, from the proposals of the learned potential PET-MAD. RPBE, BEEF-vdW and r²SCAN+rVV10 are single points on those, with all lengths scaled to each one's own lattice. The face is an ideal one, in a small cell with no other defect, and energies are electronic unless they say otherwise. The slab is Mo18Si36, 11.4 Å thick with its lowest 18 atoms held, in a cell of 0.54 nm² by 24.9 Å. Its k-mesh is 3×3 for structures and 5×5 for energies, which are extrapolated from a Gaussian smearing of 0.2 eV, and have a dipole correction. The slab's runs have no spin, and each state was tested for a magnet from one start in rev-vdW-DF2. Against rev-vdW-DF2's, lengths are +0.5% in RPBE, +0.0% in BEEF-vdW, -0.5% in r²SCAN+rVV10. The guest is counted from BH3 less 3/2 H2, in the gas, and the atom that it replaces from solid Mo, which needn't be in equilibrium with this compound.", "search": "One Mo atom was replaced in each of 3 of its planes. At each site, PET-MAD relaxed 32 starts up to 1.5 Å off the site, and DFT the lowest one or two that stayed within 2.4 Å of it and left the other atoms on theirs. Any structure in which whole planes of the film had slid was set aside, even if lower, since these values are for the unfaulted film. The guest may be lower between the atoms, on top of the face, or where a neighbour has filled the site, none of which is sought here, and nor is any barrier.", "known_errors": ["Our check against measurements, mostly quoted ones, had only lone atoms in pure metals, with no halogen and only two on a lattice site. It added the interstitials' zero-point energies. For the deepest H's energy against the enthalpy of solution in the bulk, in 14 cases (H), rev-vdW-DF2 was off by a mean 0.11 eV (24% of their mean size), and by 21% in the changes between them, which met our mark. The first figure is 42% in RPBE, 52% in BEEF-vdW and 23% in r²SCAN+rVV10. For the face's state against the deepest, beside the enthalpy of segregation, in 15 cases (C, S, Si and H), rev-vdW-DF2 was off by a mean 0.29 eV (23% of their mean size), and by 56% in the changes between them, which missed our mark. The first figure is 25% in RPBE, 25% in BEEF-vdW and 30% in r²SCAN+rVV10. Those on a lattice site were off by 0.70 eV (50%) and 0.75 eV (79%), against measurements that we had marked beforehand as weak.", "In random samples, the differences between a case's states and tops moved by a mean 0.01 eV (1% of their mean size) and at most 0.10 eV, in 174 cases, with two more k-points each way in rev-vdW-DF2. Lone atoms' formation energies then moved by a mean 0.01 eV (1% of their mean size) and at most 0.14 eV, in 171 cases. The Bader charges' grid wasn't tested.", "Our DFT code, a second code with its own datasets, differed on the energies between states and tops by a mean 0.02 eV (1% of their mean size) and at most 0.14 eV, in 122 cases, and in r²SCAN+rVV10 by a mean 0.02 eV (1% of their mean size) and at most 0.15 eV, in 122 cases. It didn't repeat the formation energies.", "On lattice sites, a larger slab moved those differences in rev-vdW-DF2 by a mean 0.11 eV (13% of their mean size) and at most 0.53 eV, in 18 cases, and the formation energies by a mean 0.09 eV (5% of their mean size) and at most 0.59 eV, in 20 cases.", "Between the atoms, a larger slab moved those differences in rev-vdW-DF2 by a mean 0.08 eV (4% of their mean size) and at most 0.37 eV, in 9 cases, and the formation energies by a mean 0.05 eV (4% of their mean size) and at most 0.20 eV, in 9 cases.", "With three times the starts, on the same potential, 1 of 119 states and 1 of 15 tops were new or over 0.05 eV lower."], "sites": [{"site_under_the_outermost_atoms_Å": 0.1, "the_guest_lies": "beside or over the vacancy, rather than in it", "formation_energy_eV": {"rev-vdW-DF2": 1.27, "RPBE": 1.67, "BEEF-vdW": 1.62, "r²SCAN+rVV10": 1.65, "range": "0.40 eV, 26% of their mean size", "signs": "agree"}, "energy_over_that_at_4.6_Å_eV": {"rev-vdW-DF2": -2.83, "RPBE": -2.72, "BEEF-vdW": -2.9, "r²SCAN+rVV10": -3.09, "range": "0.37 eV, 13% of their mean size", "signs": "agree"}, "in_rev-vdW-DF2": {"move_off_the_site_Å": 0.92, "height_over_the_clean_face's_outermost_atoms_Å": -0.55, "nearest_neighbours_Å": {"Si": [2.12, 2.18, 2.19, 2.34, 2.39], "Mo": [2.33]}, "bader_charge_e": -1.06, "largest_move_of_a_film_atom_Å": 0.23, "it_and_its_neighbours_Å": "B 0.00 0.00 -0.55; Si -0.95 -1.80 0.04; Si 1.20 -0.50 -2.30; Si -2.04 0.52 0.05; Mo -1.43 -0.55 -2.31; Si -0.06 1.69 -2.17; Si 1.72 -1.57 -0.02"}}, {"site_under_the_outermost_atoms_Å": 2.3, "the_guest_lies": "beside or over the vacancy, rather than in it", "formation_energy_eV": {"rev-vdW-DF2": 3.2, "RPBE": 3.51, "BEEF-vdW": 3.62, "r²SCAN+rVV10": 3.79, "range": "0.59 eV, 17% of their mean size", "signs": "agree"}, "energy_over_that_at_4.6_Å_eV": {"rev-vdW-DF2": -0.91, "RPBE": -0.88, "BEEF-vdW": -0.9, "r²SCAN+rVV10": -0.96, "range": "0.08 eV, 9% of their mean size", "signs": "agree"}, "in_rev-vdW-DF2": {"move_off_the_site_Å": 1.45, "height_over_the_clean_face's_outermost_atoms_Å": -1.05, "nearest_neighbours_Å": {"Si": [2.04, 2.17, 2.22], "Mo": [2.37, 2.38]}, "bader_charge_e": -0.82, "largest_move_of_a_film_atom_Å": 0.85, "it_and_its_neighbours_Å": "B 0.00 0.00 -1.05; Si 0.46 -0.79 0.77; Si -0.99 1.72 -0.18; Si 0.98 -1.69 -2.12; Mo -2.16 -0.51 -0.20; Mo 1.52 1.62 -0.20"}}, {"site_under_the_outermost_atoms_Å": 4.6, "the_guest_lies": "beside or over the vacancy, rather than in it", "formation_energy_eV": {"rev-vdW-DF2": 4.1, "RPBE": 4.39, "BEEF-vdW": 4.52, "r²SCAN+rVV10": 4.75, "range": "0.65 eV, 15% of their mean size", "signs": "agree"}, "in_rev-vdW-DF2": {"move_off_the_site_Å": 1.31, "height_over_the_clean_face's_outermost_atoms_Å": -3.8, "nearest_neighbours_Å": {"Si": [2.01, 2.02, 2.11], "Mo": [2.25]}, "bader_charge_e": -1.29, "largest_move_of_a_film_atom_Å": 0.26, "it_and_its_neighbours_Å": "B 0.00 0.00 -3.80; Si -0.42 -0.95 -2.08; Si 1.80 0.38 -4.64; Si 0.35 -1.95 -4.50; Mo 0.93 1.41 -2.32"}}], "doubts": ["Some of these results are doubtful; see the notes after them."], "notes_on_the_results": {"doubts": ["The state at 2.3 Å isn't the lowest that was found. A structure with the guest over 2.4 Å from the site lies 0.45 eV lower, in rev-vdW-DF2 on the structures' mesh, and such structures weren't sought for themselves.", "The state at 4.6 Å isn't the lowest that was found. A structure with the guest over 2.4 Å from the site lies 0.50 eV lower, in rev-vdW-DF2 on the structures' mesh, and such structures weren't sought for themselves."]}, "run_times": ["rev-vdW-DF2 single points on a crystal at several volumes in VASP, 2 runs (1 to 3 atoms): 353 to 444 s each on 16 vCPUs (AMD EPYC).", "RPBE single points on a crystal at several volumes in VASP, 2 runs (1 to 3 atoms): 25 to 72 s each on 16 vCPUs (AMD EPYC).", "BEEF-vdW single points on a crystal at several volumes in VASP, 2 runs (1 to 3 atoms): 420 to 454 s each on 16 vCPUs (AMD EPYC).", "r²SCAN+rVV10 single points on a crystal at several volumes in VASP, 2 runs (1 to 3 atoms): 94 to 568 s each on 16 vCPUs (AMD EPYC).", "a search with the learned potential PET-MAD, 4 runs (54 atoms): 50 to 82 s each on 16 vCPUs (AMD EPYC, Intel Xeon).", "rev-vdW-DF2 relaxation of a slab in VASP, with the learned potential PET-MAD choosing the steps, 9 runs (54 atoms): 353 to 1,284 s each on 16 vCPUs (AMD EPYC, Intel Xeon).", "rev-vdW-DF2 single point on a slab in VASP, with Bader's charges by critic2, 4 runs (54 atoms): 416 to 652 s each on 16 vCPUs (AMD EPYC, Intel Xeon).", "RPBE, BEEF-vdW and r²SCAN+rVV10 single points on a slab in VASP, 4 runs (54 atoms): 2,159 to 3,169 s each on 16 vCPUs (AMD EPYC, Intel Xeon).", "rev-vdW-DF2 test for spin in VASP, 4 runs (54 atoms): 1,423 to 8,739 s each on 16 vCPUs (AMD EPYC, Intel Xeon).", "rev-vdW-DF2 relaxation of a molecule, and its single points in four functionals, in VASP, 2 runs (2 to 4 atoms): 132 to 462 s each on 16 vCPUs (AMD EPYC)."]}